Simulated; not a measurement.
{"formula": "ScInF4", "space_group": "C2/c", "property": "point defect", "of": {"defect": "O on F's site", "site": ["F", "8f", 0.2084, 0.4564, 0.6865]}, "method": {"name": "HSE06 supercell at one k-point, with the atoms held where r²SCAN left them after a search in PBEsol, and corrected for its size", "program": "VASP 6.6.1, with our DFT code for the band gap and the permittivities, and pydefect 0.10.1 for the correction", "known_error": "Only two deep acceptors' levels were checked, which were 0.06 and 0.13 eV deeper than measured; it binds localised holes less deeply than our study in r²SCAN, by up to 2 eV in the widest gaps."}, "notes": ["Charges from +1 to −1 were calculated, in a supercell of 60 atoms whose images lie 10.3 Å apart. There, at one mean-value k-point, away from Γ, VASP relaxed eleven defect structures with PBEsol, and then, with r²SCAN, the best at each charge that the defect held. A relaxation stops, often at its first step in the second functional, once it is predicted to gain under 4 meV more in the first or 8 meV in the second, and that gain is counted. One that runs out of steps may have up to 50 meV left. The size correction (after Kumagai and Oba) uses a static permittivity of 13 to 39 by axis. Of two sites it is on the one that is lowest at a charge of −1, by 0.38 eV in PBEsol. Its other charges were started only there, and on another site its levels may differ.", "Only the nearest neighbours are listed, so longer bonds may be left out.", "The remaining notes are on the crystal's structure and ground state.", "The gap of a halide in r²SCAN is typically 25 to 35% too narrow, by our tests."], "caution": "Some of these results are doubtful; see the notes after them.", "values": {"host_band_gap_eV": 3.67, "stable_charges": [1, 0, -1], "transition_levels": [{"charges": "+1/0", "above_valence_band_eV": 0.66, "below_conduction_band_eV": 3.01}, {"charges": "0/-1", "above_valence_band_eV": 0.66, "below_conduction_band_eV": 3.01}]}, "structure": {"cell": {"a": 13.426, "b": 5.235, "c": 5.733, "beta": 106.05}, "sites": [["Sc", "4c", 0.25, 0.25, 0], ["In", "4e", 0, 0.2521, 0.25], ["F", "8f", 0.1078, 0.1024, 0.9403], ["F", "8f", 0.2084, 0.4564, 0.6865]], "relaxed_in": "r²SCAN", "starting_structure": "a calculated one from the Alexandria database"}, "ground_state": {"method": "r²SCAN", "program": "our DFT code", "energy_above_hull_meV_per_atom": 16, "magnetic_order": "none"}, "notes_on_the_results": {"notes": ["VASP then ran HSE06 on four of the defect's structures and on the perfect cell, with the atoms held. Those are the states that were stable in r²SCAN or might become so, and the hybrid hasn't tested any other charge. The valence-band top is the perfect cell's highest level, moved by r²SCAN's step from its k-point to the true top, and the gap of 3.7 eV is HSE06's by our DFT code.", "As the Fermi level rises through the gap, the defect's charge goes from +1 to 0, then −1. (+1/0) lies 0.66 eV above the valence-band top and 3.01 eV below the conduction-band bottom. (0/−1) lies 0.66 eV above the valence-band top and 3.01 eV below the conduction-band bottom.", "Counting from the valence-band top, the study from r²SCAN's energies, in the same gap, has (+1/0) unsettled at 0.05 eV; (0/−1) at 1.15 eV. That study's energy at a charge of 0 isn't plain r²SCAN's, whose self-interaction tends to spread a carrier. The trapped hole's energy is taken from its orbital, as calculated in the same structure without that carrier.", "At a charge of −1, it has 2 Sc at 1.93 Å, where F had 2 Sc at 2.04 Å. At a charge of 0, with one unpaired electron and 72% of the atoms' spin on two In, it has 2 Sc at 1.99 Å and 1 In at 2.20 Å, where F had 2 Sc at 2.04 Å, and one In atom has moved 1.4 Å towards the defect's site. At a charge of +1, it has 2 Sc at 2.01 to 2.04 Å and 1 In at 2.12 Å, where F had 2 Sc at 2.04 Å, and one F atom has moved 1.4 Å towards the defect's site.", "With self-interaction taken out, the study in r²SCAN traps a hole 1.15 eV from the valence-band top, at a charge of 0. Methods can differ by half an eV or more on such a carrier, even on one structure.", "The charge 0 is stable by only 0.01 eV, which is within this method's error, so it may not be stable at all. In the study in r²SCAN, the last hole at a charge of +1 is bound hardly more deeply, if at all, than one that traps itself in the perfect crystal, which gains 0.72 eV with its self-interaction avoided. So it may belong or pass to the host, and that charge may not be stable. HSE06 often makes so wide a gap too narrow, by a few tenths of an eV or, in the widest, by over 2 eV, so levels may lie further from one edge or both than is given, and one just inside the true gap may be missed."]}, "run_times": {"this_property": ["Our DFT code, r²SCAN single point (12 atoms, 48 k-points): 6 s on 4 vCPUs (AMD EPYC).", "Our DFT code, HSE06 single point with band energies (12 atoms, 48 k-points, bands at 2 k-points): 67 s on 16 vCPUs (AMD EPYC).", "Our DFT code, r²SCAN single point with band energies (12 atoms, 100 k-points, bands at 4 k-points): 9 s on 4 vCPUs (AMD EPYC).", "Our DFT code, r²SCAN DFPT Γ-point phonons, permittivity and Born charges with their ground state (12 atoms, 75 k-points, further k-points of its own for the field's response): 51 s on 16 vCPUs (AMD EPYC).", "pydefect, finite-size charge corrections, 19 runs: 2 to 4 s each on 4 vCPUs, summing to 54 s.", "Its runs, timed or not, include those on the perfect crystal, and the semilocal search for the defect's structures."]}}